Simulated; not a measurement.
{"formula": "BaP4Te2", "space_group": "Pnma", "property": "point defect", "of": {"defect": "N on P's site", "site": ["P", "8d", 0.0651, 0.0063, 0.4619]}, "method": {"name": "r²SCAN+rVV10 supercell at one k-point, searched from several starting structures in PBEsol, corrected for its size, and set against HSE06's band edges", "program": "VASP 6.6.1, with our DFT code for the band edges and the permittivity, and pydefect 0.10.1 for the correction"}, "notes": ["Charges from +2 to −2 were calculated, in a supercell of 56 atoms whose images lie 9.6 Å apart. There, at one mean-value k-point, away from Γ, VASP relaxed 20 defect structures with PBEsol, and then, with r²SCAN+rVV10, the best at each charge that the defect held. A relaxation stops, often at its first step in the second functional, once it is predicted to gain under 4 meV more in the first or 8 meV in the second, and that gain is counted. One that runs out of steps may have up to 50 meV left. The size correction (after Kumagai and Oba) uses a static permittivity of 12.2 to 19.5 by axis. Of three sites it is on the one that is lowest at a charge of 0, by 0.08 and 0.32 eV in PBEsol. Its other charges were started only there, and on another site its levels may differ.", "N₂ is taken as no richer than at 1000 K and 1 bar, and all else is at 0 K.", "The remaining notes are on the crystal's structure and ground state.", "The gap in r²SCAN+rVV10 is typically 20 to 30% too narrow, by our tests."], "caution": "Some of these results are doubtful; see the notes after them.", "values": {"host_band_gap_eV": 1.7, "stable_charges": [1, 0, -2], "further_charges_may_be_stable": true, "transition_levels": [{"charges": "+1/0", "above_valence_band_eV": 0.02, "below_conduction_band_eV": 1.68}, {"charges": "0/-2", "above_valence_band_eV": 1.41, "below_conduction_band_eV": 0.3}], "formation_energy_with_fermi_level_at_valence_band_top_eV": {"+1": 1.66, "0": 1.68, "-1": 3.15, "-2": 4.49}, "formation_energy_with_fermi_level_in_mid_gap_eV": 1.68, "growth_for_these_energies": {"favours_the_defect": "most", "chemical_potentials_from_elements_at_0_K_eV": {"N": -1.03, "P": -0.05}, "in_equilibrium_with": ["N₂ gas at 1000 K and 1 bar", "solid BaTe₂ from the Materials Project"]}, "unpaired_electrons": {"+1": 1, "0": 0, "-2": 0}, "capture_of_a_carrier": {"charge_before": -2, "captures": "hole", "zero_phonon_line_eV": 1.34, "relaxation_energy_eV": 0.52, "mean_phonon_energy_meV": 22, "huang_rhys_factor": null, "classical_barrier_to_nonradiative_capture_eV": 0.33, "emission_peak_if_radiative_eV": 0.82, "emission_width_at_300_K_eV": 0.4}}, "structure": {"cell": {"a": 16.564, "b": 6.498, "c": 7.095}, "sites": [["Ba", "4c", 0.1621, 0.25, 0.1003], ["P", "4c", 0.0967, 0.25, 0.6659], ["P", "4c", 0.3785, 0.25, 0.1206], ["P", "8d", 0.0651, 0.0063, 0.4619], ["Te", "4c", 0.2473, 0.25, 0.5952], ["Te", "4c", 0.4373, 0.25, 0.4404]], "relaxed_in": "r²SCAN+rVV10", "starting_structure": "a measured one from the Crystallography Open Database"}, "ground_state": {"method": "r²SCAN+rVV10", "program": "our DFT code", "energy_above_hull_meV_per_atom": 0, "magnetic_order": "none"}, "notes_on_the_results": {"notes": ["Aligned by the mean electrostatic potential, HSE06's valence-band top lies 0.24 eV below r²SCAN+rVV10's, and its conduction-band bottom 0.16 eV above r²SCAN+rVV10's, whose gap is 1.30 eV with the supercell's settings. These values leave out spin–orbit coupling, which narrows the ground state's gap by 0.04 eV. Unless it is said below, a deep level stays put while those edges move, so its depth changes by that edge's shift.", "The level (0/−2) takes more than one electron at once, but there the charge −1 lies 0.07 eV higher, so near that a negative U isn't shown.", "At a charge of 0, it has 3 P at 1.77 to 1.80 Å, where P had 3 P at 2.22 Å, and lies 0.5 Å off the site. At a charge of +1, with one unpaired electron and 67% of the atoms' spin on two Te, it has 3 P at 1.76 to 1.80 Å, where P had 3 P at 2.22 Å, and lies 0.6 Å off the site. At a charge of −2, it has 2 P at 1.66 to 1.70 Å, where P had 3 P at 2.22 Å (of which 1 P is now 2.91 Å away), and lies 0.6 Å off the site.", "At a charge of −2 the defect can capture a hole from the valence-band top, which frees 1.34 eV. The atoms then move, by 10.5 amu^½ Å in mass-weighted distance, and give 0.52 eV to phonons, so the emission peaks at 0.82 eV. Of that relaxation, 0.06 eV is the correction for the cell's size, mostly for the ions' polarisation beyond it. The motion and its forces are only those within the cell. By the forces that set off that motion, the phonons' mean energy is 22 meV, and so the Huang–Rhys factor is 23. That makes the band 0.25 eV wide at half its height in the cold, and 0.40 eV at 300 K. The two states' parabolas cross 0.33 eV up, which is the classical barrier to capture without light. Any error in HSE06's gap passes into these energies. This capture is at the level (−1/−2), 1.34 eV above the valence-band top and 0.36 eV below the conduction-band bottom. That isn't among the levels above, since the state at a charge of −1 misses being stable by 0.07 eV where it comes nearest. In that state, with one unpaired electron and 64% of the atoms' spin on six P, one Te and one N, it has 3 P at 1.77 to 1.80 Å, where P had 3 P at 2.22 Å, and lies 0.5 Å off the site. Stiff modes rule the phonons' mean energy, and far softer ones the atoms' motion, so that Huang–Rhys factor can't be trusted. In our tests in GaN, this method's emission peaks were 0.15 to 0.9 eV too low.", "That near the conduction-band bottom, and at so high a charge, (0/−2) may not lie in the gap at all, given the error of the correction for the cell's size.", "With the Fermi level at the valence-band top, the formation energy is 3.60 eV at a charge of +2. By these runs that charge is never stable, and in a larger cell the defect may not keep it.", "The level (+1/0) lies inside r²SCAN's own valence band, and would leave the gap if it moved with that edge to HSE06's. The level (+1/0) lies so near the valence-band top that the charge +1 may not be stable. An electron that might trap itself beside it wasn't sought. Only the nearest neighbours are listed, so longer bonds may be left out."], "on_the_method": {"known_error": "This sort of defect wasn't checked systematically, but donors' levels deeper than 0.1 eV were 0.4 eV from measured ones on average, and anion vacancies' 0.6 eV; formation energies were 0.5 eV off for Schottky and Frenkel pairs, nearly all in halides, and a like calculation of neutral oxygen vacancies was 0.8 eV off."}}, "run_times": {"this_property": ["Our DFT code, r²SCAN single point (28 atoms, 18 k-points): 19 s on 4 vCPUs (AMD EPYC).", "Our DFT code, r²SCAN single point (28 atoms, 60 k-points): 16 s on 16 vCPUs (AMD EPYC).", "Our DFT code, r²SCAN single point with band energies, 3 runs (28 atoms, 18 k-points): from 12 s (bands at 11 k-points) to 20 s (bands at 37 k-points) on 16 vCPUs, summing to 47 s.", "Our DFT code, HSE06 single point with band energies (28 atoms, 18 k-points, bands at 3 k-points): 4.2 min on 32 vCPUs (Intel Xeon).", "Our DFT code, r²SCAN single point with band energies (28 atoms, 24 k-points, bands at 4 k-points): 15 s on 16 vCPUs (Intel Xeon).", "Our DFT code, r²SCAN DFPT Γ-point phonons, permittivity and Born charges with their ground state (28 atoms, 32 k-points, further k-points of its own for the field's response): 5.5 min on 16 vCPUs (Intel Xeon).", "pydefect, finite-size charge corrections, 20 runs: 2 to 4 s each on 4 vCPUs (AMD EPYC), summing to 53 s.", "Its runs, timed or not, include those on the perfect crystal, and any on an element, but not those behind its hull of competing phases."]}}